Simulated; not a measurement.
{"formula": "InTaO4", "space_group": "C2/m", "property": "electric field gradients and quadrupole couplings", "method": {"name": "r²SCAN", "program": "dft", "known_error": "In our tests on 74 crystals, 83 quadrupole couplings of various elements lay typically 10% from the measured ones, and within 25% four times in five, though small ones can be far off."}, "notes": ["The gradients are for atoms at rest. Vzz is the tensor's principal value of largest size. A coupling is the size of eQVzz/h, for the isotope's tabulated quadrupole moment Q (Stone, IAEA, INDC(NDS)-0833, 2021). A site's number counts its element's sites in the structure's order.", "Spin–orbit coupling is left out, which can move the gradients at and beside In and Ta. In our tests it moved some heavy elements' by next to nothing, and Bi's in Bi₂Se₃ by over half.", "The remaining notes are on the crystal's structure and ground state.", "In a wide-gap oxide of Ti, V, Nb, Ta, Mo or W, the gap in r²SCAN is typically 0 to 15% below the measured edge of absorption, by our tests."], "caution": "Some of these results are doubtful; see the notes after them.", "structure": {"cell": {"a": 13.255, "b": 3.889, "c": 6.949, "beta": 107.44}, "sites": [["In", "4i", 0.1928, 0, 0.2952], ["Ta", "4i", 0.0994, 0, 0.7135], ["O", "4i", 0.0509, 0, 0.3726], ["O", "4i", 0.1311, 0, 0.9861], ["O", "4i", 0.2465, 0, 0.6477], ["O", "4i", 0.3739, 0, 0.3069]], "relaxed_in": "r²SCAN", "starting_structure": "a calculated one from the Alexandria database"}, "values": {"sites": {"In": {"Vzz_1e21_V_per_m2": 5.02, "asymmetry": 0.81, "Vzz_axis": "along a", "isotope": "115In", "quadrupole_coupling_size_MHz": 93.8, "highest_NQR_line_MHz": 14.8}, "Ta": {"Vzz_1e21_V_per_m2": 4.26, "asymmetry": 0.68, "isotope": "181Ta", "quadrupole_coupling_size_MHz": 326, "highest_NQR_line_MHz": 66.5}, "O1": {"Vzz_1e21_V_per_m2": 3.83, "asymmetry": 0.12, "isotope": "17O", "quadrupole_coupling_size_MHz": 2.37, "highest_NQR_line_MHz": 0.708}, "O2": {"Vzz_1e21_V_per_m2": 3.54, "asymmetry": 0.45, "isotope": "17O", "quadrupole_coupling_size_MHz": 2.19, "highest_NQR_line_MHz": 0.635}, "O3": {"Vzz_1e21_V_per_m2": -2.18, "asymmetry": 0.81, "isotope": "17O", "quadrupole_coupling_size_MHz": 1.35, "highest_NQR_line_MHz": 0.369}, "O4": {"Vzz_1e21_V_per_m2": -4.05, "asymmetry": 0.84, "isotope": "17O", "quadrupole_coupling_size_MHz": 2.51, "highest_NQR_line_MHz": 0.682}}}, "ground_state": {"method": "r²SCAN", "program": "dft", "energy_above_hull_meV_per_atom": 55, "magnetic_order": "none"}, "notes_on_the_results": {"notes": ["By Löwdin's projections, In's p orbital along the axis of Vzz holds 0.38 electrons, and the two across it 0.38 each on average. These counts move charge from anions to cations, so they compare only between sites with like neighbours, and to about 0.03 electron. In our tests an imbalance of under 0.2 electron followed the gradient poorly.", "Where the asymmetry is near 1, Vzz's sign and axis say little.", "The remaining notes are on the crystal's structure and ground state.", "The crystal lies 55 meV per atom above another structure of this formula, a measured one (COD 4329321) in space group P2/c."]}, "run_times": {"this_property": ["r²SCAN single point with electric field gradients (12 atoms, 240 k-points): 14 s on 4 vCPUs (AMD EPYC).", "r²SCAN single point (12 atoms, 240 k-points): 21 s on 4 vCPUs (AMD EPYC).", "Together these used 2.3 vCPU-minutes."]}}